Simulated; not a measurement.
{"formula": "ZnMnRuO6", "space_group": "P4_2nm", "property": "magnetic ground state among collinear orders", "method": {"name": "r²SCAN+U (U = 1.7 eV on Mn)", "program": "dft", "known_error": "On oxides and halides with a U in our tests, it told rightly whether a magnet has a net moment or is an antiferromagnet in 158 of 184, missed measured ordered moments by 0.3 μB on average, and gave an order to 10 of 11 that really have none. Its competing phases and elements may have used any of our builds. Put on one zero, their energies agreed within 0.13 meV per atom in nine of ten, but about one magnetic run in fifty ended in another state."}, "notes": ["The moments are spins alone, and a site's is that within a sphere whose radius is about 0.4 of its atom's shortest bond. That holds only a third to three quarters of a 4d or 5d ion's spin.", "A label such as O1 counts that element's sites, in the structure's order."], "caution": "Some of these results are doubtful; see the notes after them.", "values": {"magnetic_order": "antiferromagnetic", "kind_of_order_is_decided_in_this_method": true, "net_moment_μB_per_formula_unit": 0.0, "site_moments_μB": {"Mn": [2.57, -2.57], "Ru": [0.88, -0.88], "O1": [0.13, -0.13], "O2": [0.15, -0.15], "O3": [0.11, -0.11]}, "list_of_orders": [{"order": "the ground state's order (spins opposed in all of the Mn–Ru pairs at 2.99 Å, half at 3.52 Å, all of the Mn–Mn pairs at 4.52 Å and none of the Mn–Ru pairs at 5.90 Å)", "energy_meV_per_magnetic_atom": -1.0}, {"order": "Mn opposed to Ru (spins opposed in all of the Mn–Ru pairs at 2.99 Å, all at 3.52 Å, none of the Mn–Mn pairs at 4.52 Å and all of the Mn–Ru pairs at 5.90 Å)", "energy_meV_per_magnetic_atom": 0}, {"order": "spins opposed in none of the Mn–Ru pairs at 2.99 Å, all at 3.52 Å, none of the Mn–Mn pairs at 4.52 Å and none of the Mn–Ru pairs at 5.90 Å", "energy_meV_per_magnetic_atom": 16.6}]}, "structure": {"cell": {"a": 4.513, "c": 8.928}, "sites": [["Zn", "2a", 0, 0, 0], ["Mn", "2a", 0, 0, 0.3342], ["Ru", "2a", 0, 0, 0.6697], ["O", "4c", 0.1863, 0.1863, 0.4986], ["O", "4c", 0.2074, 0.2074, 0.8232], ["O", "4c", 0.2037, 0.2037, 0.1744]], "relaxed_in": "r²SCAN+U (U = 1.7 eV on Mn)", "starting_structure": "a calculated one from the Alexandria database"}, "ground_state": {"method": "r²SCAN+U", "program": "dft", "energy_above_hull_meV_per_atom": 73}, "notes_on_the_results": {"notes": ["By their coarse meshes of k-points, the list's energies can be several meV off.", "Spins are opposed in all of the Mn–Ru pairs at 2.99 Å and in half at 3.51 Å.", "This is the lowest state found from 20 collinear starts. The list's distances and energies, per Mn or Ru atom, are from rougher runs with fewer k-points, on the structure relaxed from parallel spins. With the two compared states relaxed and with the full k-points, this state lies 6.1 meV per Mn or Ru atom below the state that parallel spins led to. Some spins of a parallel start turned over by themselves, so there is no relaxed parallel state to compare with. The list leaves out further states, from +29 up.", "The electrons with a U may settle in several states, and this is the lowest that a search found in this cell. A run that starts from free atoms' orbitals, with high parallel spins, ends instead in a metal. That lies 3 meV per atom above the lowest state that a search of the orbitals finds, with both on a starting guess that a learned potential had relaxed and DFT hadn't.", "The crystal has moments on Ru, which has no U, and in our tests on such compounds so narrow a gap in r²SCAN+U was typically a seventh of HSE06's.", "The ground state leaves out spin–orbit coupling, which is strong on Ru, and can change or remove the moments, and with them the order and any gap."]}}